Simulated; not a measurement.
{"material": "amorphous SiO₂/largely crystalline HfO₂ with an oxide layer of 75% Pb and 25% Ta", "family": "dipole layers between amorphous silica and largely crystalline hafnia", "design": {"dopant": "Pb", "codopant": "Ta", "share": 25}, "added_cations_1e14_per_cm2": {"Pb": 5.44, "Ta": 1.81}, "method": "Learned potentials made this structure. NEP89 quenched the two films, and PET-MAD relaxed them, and then, with every mass set to 25 u, melted the middle of the stack at 5000 K, held it at 3200 K for 4.5 ps, cooled it to 1400 K in 9 ps and then to 100 K, and relaxed it. r²SCAN at 500 eV (PAW, Γ point, dipole correction) then relaxed it for up to 12 steps, towards 0.12 eV/Å. Atoms tagged 0 stayed where the potentials put them, and those tagged 2 moved as one body. The undoped stacks' and crystalline oxides' values were calculated beforehand in the DFT code, with the same PAW files. A threshold shift is the vacuum step of a blank, which is the same stack with a layer of HfO₂, less this stack's.", "check_against_measurements": "This method missed its check: for six elements, differences between mean shifts were 0.32 V off, where 0.25 was allowed and predicting no change gives 0.44. That supports a large change's direction, and not its size. The other quantities are unchecked. No measured shift was compared for Pb.", "limits": "There is no silicon channel, gate metal or fixed charge, and the layer was put at the interface by hand. The potentials have no explicit long-range electrostatics. PET-MAD's energies favour large dipoles more than r²SCAN's do, so it probably exaggerates differences between layers. The slab's free faces can set its gap. The melt's height is fixed by an assumed volume for each oxide, which the added thickness mostly repeats.", "note": "This is one small glass. Its step scatters from glass to glass by 0.6 to 1.2 V, depending on the layer, so only the mean of many is a prediction. A state's shares are as the DFT code divides it among the atoms, and another division would give other shares.", "zero_of_the_shifts": "The blank only adds HfO₂ to HfO₂, which should shift nothing, yet its vacuum step lies 0.26 ± 0.05 V from that of the stack with no layer, for an unknown cause. So the zero of these shifts is unsure by about that much, and those from the blank were mostly more negative than the measured ones.", "threshold_shift_of_all_cells_V": {"mean": -0.718, "standard_error": 0.073, "cells": 128, "mean_from_the_stack_with_no_layer": -0.453}, "r2SCAN": {"vacuum_step_hafnia_less_silica_eV": -1.176, "slab_gap_eV": 3.623, "highest_filled_state_shares": {"O": 0.79, "Si": 0.03, "Hf": 0.01, "Ta": 0.0, "Pb": 0.16}, "lowest_empty_state_shares": {"O": 0.4, "Si": 0.01, "Hf": 0.06, "Ta": 0.05, "Pb": 0.48}, "threshold_shift_V": -0.246, "largest_force_left_eV_per_angstrom": 0.071, "dopants": {"Pb": {"effective_coordination_number": 4.21, "oxygen_bond_angstrom": 2.429, "share_of_its_oxygens_on_Si": 0.55, "share_of_its_oxygens_on_Hf": 0.4}, "Ta": {"effective_coordination_number": 4.61, "oxygen_bond_angstrom": 1.919, "share_of_its_oxygens_on_Si": 0.11, "share_of_its_oxygens_on_Hf": 0.67}}, "Si_O_Si_bridges": 43, "oxygens_on_one_Si": 10, "O_O_bonds": 0}, "structure_from_the_learned_potentials": {"cell_angstrom": [10.5, 10.5, 30.0], "elements": "O O Si O O O O O O Si Si O Si Si Si O O O Si O O O Si O O O Si Si O O Si O O O Si O Si O O Si O O O O O Si O Si O Si Si O O Si Si Si O O O O O Si O O O O Si Si O O O O Hf Hf O Hf O O Hf O Hf O O Hf Hf O Hf O Hf O O O O O O Hf O O O O O Hf O Hf O O Hf Hf O O Hf O O O O O O O O O Hf O O O O Hf O O Hf Hf Hf O O Hf O Hf Hf O O O O O Hf O Ta O O O O O Pb Pb O Pb O O Pb O O O Ta Pb Pb", "tags": "1000010001111101010001000001111010010001110111011001110010010001001010101112121211112221212222111111221111212121222121221211221211112222222211221111111111111111111", "positions_angstrom": [[5.286, 4.389, 10.379], [2.27, 1.735, 8.59], [4.449, 5.534, 6.392], [8.019, 7.15, 5.4], [8.524, 3.012, 6.624], [10.169, 5.417, 10.593], [5.318, 6.712, 5.652], [0.569, 9.319, 8.84], [6.514, 10.289, 7.89], [2.608, 0.696, 9.833], [2.773, 7.54, 12.2], [5.86, 8.691, 9.965], [9.645, 8.068, 13.665], [0.922, 10.114, 12.288], [6.81, 8.898, 8.708], [8.508, 8.33, 14.857], [5.598, 1.404, 6.027], [8.344, 9.011, 9.334], [6.651, 0.181, 6.292], [6.735, 7.722, 7.598], [9.37, 0.597, 8.044], [0.897, 0.67, 13.506], [8.494, 4.187, 7.737], [1.124, 5.967, 8.515], [9.398, 8.479, 7.091], [2.342, 7.92, 7.369], [1.857, 1.486, 7.002], [10.304, 3.734, 10.246], [3.863, 1.249, 10.655], [2.726, 6.81, 13.648], [8.688, 8.758, 16.488], [7.057, 4.287, 8.437], [7.087, 4.548, 12.256], [2.818, 5.676, 6.298], [5.484, 4.293, 8.782], [3.029, 3.758, 17.418], [4.62, 2.615, 6.525], [8.17, 0.663, 5.855], [8.886, 5.684, 7.321], [5.635, 8.723, 11.594], [2.06, 8.966, 12.357], [6.804, 7.948, 12.345], [1.88, 10.378, 6.77], [4.282, 7.863, 11.794], [9.832, 2.788, 11.401], [1.246, 5.614, 10.09], [4.791, 5.529, 7.988], [1.963, 7.301, 15.034], [5.507, 10.303, 12.071], [1.972, 9.331, 8.004], [1.638, 6.504, 7.049], [8.294, 4.208, 15.209], [10.0, 9.215, 12.505], [6.075, 3.526, 11.559], [9.27, 1.555, 6.72], [6.573, 7.714, 5.978], [2.099, 6.612, 11.018], [0.367, 1.914, 6.443], [4.869, 4.063, 5.793], [5.06, 2.624, 12.569], [4.868, 2.918, 8.126], [9.285, 6.987, 6.438], [3.149, 9.836, 8.996], [6.486, 2.078, 10.803], [9.59, 3.572, 8.765], [6.321, 9.27, 5.505], [5.209, 1.303, 11.534], [9.541, 9.507, 8.347], [1.357, 0.396, 10.876], [3.066, 2.214, 6.205], [1.465, 3.986, 10.143], [0.346, 6.641, 6.047], [4.888, 4.343, 20.462], [8.353, 4.62, 20.51], [9.931, 4.975, 17.398], [3.133, 0.793, 23.063], [8.417, 0.652, 19.075], [8.382, 9.885, 22.584], [4.961, 9.724, 20.332], [6.631, 7.48, 24.597], [10.066, 1.841, 19.425], [6.842, 5.654, 17.1], [9.918, 8.562, 20.158], [6.688, 1.898, 19.072], [10.132, 6.04, 23.074], [3.128, 4.666, 24.548], [8.386, 3.376, 24.17], [3.232, 8.526, 20.75], [4.884, 8.628, 24.168], [6.586, 0.526, 20.969], [1.384, 7.157, 22.782], [4.881, 1.911, 22.777], [4.883, 7.159, 22.779], [3.13, 9.917, 24.531], [6.584, 5.754, 20.938], [8.329, 9.741, 20.514], [1.051, 3.131, 18.701], [1.213, 0.624, 18.914], [10.177, 0.493, 20.98], [6.76, 8.501, 20.198], [10.131, 7.479, 24.597], [3.133, 6.04, 23.074], [3.211, 0.533, 20.568], [1.317, 4.427, 20.495], [3.494, 1.12, 17.085], [10.11, 3.25, 20.846], [6.632, 6.043, 23.071], [2.93, 2.015, 18.865], [10.136, 2.226, 24.591], [0.827, 3.157, 15.667], [8.383, 8.63, 24.169], [9.322, 10.233, 16.442], [8.388, 4.635, 22.591], [1.387, 1.91, 22.772], [1.378, 9.882, 22.584], [4.841, 2.789, 19.069], [6.635, 9.922, 24.54], [4.835, 5.781, 19.008], [4.888, 9.883, 22.585], [10.137, 4.669, 24.548], [1.44, 9.682, 20.357], [3.133, 2.223, 24.597], [6.73, 3.293, 20.588], [6.775, 2.761, 17.16], [4.878, 4.633, 22.592], [4.882, 3.376, 24.172], [1.544, 8.244, 18.904], [6.633, 4.669, 24.542], [3.163, 7.062, 19.369], [6.516, 7.029, 18.712], [10.297, 6.962, 18.887], [3.088, 5.795, 20.967], [8.381, 7.159, 22.78], [10.134, 0.791, 23.064], [6.632, 2.229, 24.593], [1.383, 8.626, 24.168], [6.632, 0.794, 23.065], [3.135, 7.477, 24.6], [10.132, 9.92, 24.539], [8.384, 1.91, 22.777], [1.779, 5.944, 15.926], [2.98, 3.306, 20.557], [1.385, 3.375, 24.17], [1.383, 4.631, 22.589], [8.071, 4.284, 17.009], [7.263, 8.432, 17.279], [2.677, 8.497, 15.839], [9.094, 6.692, 12.997], [4.679, 8.282, 18.596], [0.515, 7.889, 14.531], [4.596, 2.873, 16.094], [7.119, 6.13, 14.173], [5.496, 0.261, 18.694], [4.831, 9.668, 16.706], [8.559, 3.264, 18.811], [10.208, 5.818, 20.873], [8.008, 6.462, 10.987], [8.349, 6.19, 19.154], [1.53, 5.724, 18.848], [9.766, 7.762, 17.197], [1.258, 4.386, 16.913], [1.084, 10.456, 15.994], [9.85, 2.442, 13.637]]}, "structure_after_r2SCAN": {"cell_angstrom": [10.5, 10.5, 30.0], "elements": "O O Si O O O O O O Si Si O Si Si Si O O O Si O O O Si O O O Si Si O O Si O O O Si O Si O O Si O O O O O Si O Si O Si Si O O Si Si Si O O O O O Si O O O O Si Si O O O O Hf Hf O Hf O O Hf O Hf O O Hf Hf O Hf O Hf O O O O O O Hf O O O O O Hf O Hf O O Hf Hf O O Hf O O O O O O O O O Hf O O O O Hf O O Hf Hf Hf O O Hf O Hf Hf O O O O O Hf O Ta O O O O O Pb Pb O Pb O O Pb O O O Ta Pb Pb", "tags": "1000010001111101010001000001111010010001110111011001110010010001001010101112121211112221212222111111221111212121222121221211221211112222222211221111111111111111111", "positions_angstrom": [[5.253, 4.381, 10.368], [2.27, 1.735, 8.59], [4.449, 5.534, 6.392], [8.019, 7.15, 5.4], [8.524, 3.012, 6.624], [10.201, 5.387, 10.591], [5.318, 6.712, 5.652], [0.569, 9.319, 8.84], [6.514, 10.289, 7.89], [2.649, 0.714, 9.81], [2.824, 7.562, 12.038], [5.812, 8.733, 9.913], [9.684, 8.136, 13.425], [0.972, 10.146, 12.171], [6.81, 8.898, 8.708], [8.516, 8.434, 14.562], [5.598, 1.404, 6.027], [8.341, 9.011, 9.333], [6.651, 0.181, 6.292], [6.735, 7.722, 7.598], [9.37, 0.597, 8.044], [0.982, 0.638, 13.435], [8.494, 4.187, 7.737], [1.124, 5.967, 8.515], [9.398, 8.479, 7.091], [2.342, 7.92, 7.369], [1.857, 1.486, 7.002], [10.318, 3.704, 10.251], [3.911, 1.258, 10.625], [2.746, 6.812, 13.458], [8.697, 8.952, 16.157], [7.057, 4.287, 8.437], [7.147, 4.573, 12.126], [2.818, 5.676, 6.298], [5.484, 4.293, 8.782], [3.038, 3.815, 16.968], [4.62, 2.615, 6.525], [8.17, 0.663, 5.855], [8.886, 5.684, 7.321], [5.678, 8.756, 11.537], [2.108, 8.987, 12.148], [6.892, 7.992, 12.209], [1.88, 10.378, 6.77], [4.357, 7.868, 11.748], [9.847, 2.762, 11.403], [1.266, 5.573, 10.065], [4.791, 5.529, 7.988], [1.984, 7.356, 14.801], [5.562, 10.327, 12.036], [1.972, 9.331, 8.004], [1.638, 6.504, 7.049], [8.373, 4.32, 14.864], [10.037, 9.288, 12.286], [6.116, 3.537, 11.501], [9.27, 1.555, 6.72], [6.573, 7.714, 5.978], [2.175, 6.602, 10.885], [0.367, 1.914, 6.443], [4.869, 4.063, 5.793], [5.131, 2.624, 12.531], [4.868, 2.918, 8.126], [9.285, 6.987, 6.438], [3.149, 9.836, 8.996], [6.522, 2.097, 10.729], [9.59, 3.572, 8.765], [6.321, 9.27, 5.505], [5.265, 1.318, 11.478], [9.541, 9.507, 8.347], [1.373, 0.484, 10.805], [3.066, 2.214, 6.205], [1.478, 3.95, 10.117], [0.346, 6.641, 6.047], [4.914, 4.486, 20.018], [8.404, 4.762, 20.076], [9.956, 5.114, 17.054], [3.183, 0.968, 22.612], [8.462, 0.789, 18.644], [8.432, 10.06, 22.133], [5.007, 9.866, 19.907], [6.681, 7.655, 24.146], [10.101, 1.978, 19.011], [6.873, 5.802, 16.701], [9.966, 8.705, 19.754], [6.727, 2.037, 18.669], [10.182, 6.216, 22.623], [3.178, 4.842, 24.097], [8.436, 3.551, 23.72], [3.273, 8.676, 20.32], [4.934, 8.803, 23.717], [6.633, 0.698, 20.521], [1.434, 7.332, 22.331], [4.931, 2.087, 22.326], [4.933, 7.334, 22.328], [3.18, 10.092, 24.08], [6.618, 5.939, 20.458], [8.378, 9.883, 20.078], [1.086, 3.256, 18.308], [1.252, 0.756, 18.488], [10.223, 0.645, 20.543], [6.802, 8.659, 19.811], [10.181, 7.654, 24.146], [3.182, 6.215, 22.623], [3.261, 0.687, 20.13], [1.367, 4.572, 20.066], [3.54, 1.215, 16.663], [10.148, 3.402, 20.425], [6.682, 6.218, 22.62], [2.988, 2.131, 18.432], [10.186, 2.402, 24.14], [0.701, 3.177, 15.337], [8.432, 8.806, 23.718], [9.288, 10.436, 16.03], [8.437, 4.81, 22.14], [1.436, 2.086, 22.321], [1.428, 10.058, 22.133], [4.887, 2.93, 18.636], [6.685, 10.098, 24.089], [4.855, 5.903, 18.557], [4.938, 10.059, 22.134], [10.187, 4.844, 24.097], [1.481, 9.822, 19.932], [3.182, 2.398, 24.146], [6.766, 3.466, 20.159], [6.819, 2.895, 16.754], [4.928, 4.808, 22.141], [4.932, 3.551, 23.721], [1.58, 8.39, 18.491], [6.683, 4.845, 24.091], [3.203, 7.214, 18.924], [6.547, 7.141, 18.374], [10.355, 7.098, 18.48], [3.132, 5.952, 20.522], [8.431, 7.335, 22.329], [10.184, 0.967, 22.613], [6.682, 2.404, 24.142], [1.433, 8.802, 23.718], [6.682, 0.969, 22.614], [3.185, 7.652, 24.149], [10.182, 10.096, 24.088], [8.434, 2.086, 22.326], [1.736, 5.978, 15.61], [3.025, 3.455, 20.109], [1.435, 3.551, 23.719], [1.433, 4.807, 22.138], [8.097, 4.421, 16.646], [7.302, 8.586, 16.96], [2.753, 8.481, 15.635], [9.163, 6.744, 12.788], [4.741, 8.424, 18.211], [0.557, 7.995, 14.296], [4.631, 2.966, 15.65], [7.143, 6.286, 13.988], [5.532, 0.405, 18.264], [4.928, 9.785, 16.313], [8.595, 3.39, 18.408], [10.264, 5.975, 20.429], [8.056, 6.44, 10.827], [8.4, 6.326, 18.732], [1.585, 5.848, 18.416], [9.822, 7.993, 16.841], [1.236, 4.418, 16.549], [1.147, 10.431, 15.788], [9.693, 2.264, 13.62]]}, "run_times": ["melt and quench of 2 cells with the learned potential PET-MAD, 64 runs (163 atoms): 2,686 to 6,185 s each on 4 vCPUs (AMD EPYC).", "r²SCAN relaxation, 128 runs (163 atoms): 104 to 767 s each on 16 vCPUs (AMD EPYC, Intel Xeon).", "HSE06 single point, 4 runs (163 atoms): 394 to 766 s each on 16 vCPUs (AMD EPYC, Intel Xeon)."]}